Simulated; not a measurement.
{"material": "amorphous Si₅₄Al₃₁P₁₅ oxide", "family": "silicate glasses and oxynitrides", "design": {"base": "Si", "second": "P", "second_percent": 15, "third": "Al", "third_percent": 31, "fourth": null, "fourth_percent": 0, "nitrogen": 0}, "nominal_atomic_percent": {"Al": 10.62, "O": 65.75, "P": 5.14, "Si": 18.49}, "method": "One cell of this glass, which learned potentials quenched from the melt and DFT then relaxed. One cell's values scatter about the glass's. Springs kept the hot anions from pairing. So fast a quench leaves more disorder than a real glass has, and the composition may really crystallise or unmix. VASP then calculated the cells in r²SCAN+rVV10 at one k-point, without spin. A learned potential proposes how the ions follow a strain or a field, and directions in which it slides are pinned. That can leave one cell's modulus a fifth too high. The moduli are Voigt's averages, an upper bound. Neighbours are counted within 1.32 times the cation's usual distance to its three nearest anions, and their means are over the cations. The mean bond length averages each kind of bond's median. The formation energy is from the elements' crystals and molecules, with no correction. The electrons' responses are plain r²SCAN's. The spectrum is of independent electrons on a finer mesh, with the empty bands raised by HSE06's shift. Tauc's line is fitted where α is 30,000 to 200,000 per cm, and no gap is given where it ends well below the cells' lowest transitions. The index is at 633 nm, from ε∞ in a finite field, with that spectrum's dispersion.", "check_against_measurements": {"summary": "Against measurements on dense films and bulk glasses of oxides and oxynitrides, this method's mean error, and its root-mean-square error in a change, were: density 1% low and 5% (45 cases); Young's modulus 18% low and 21% (29 cases); index 1% high and 3% (34 cases); dielectric constant κ 3% low and 37% (76 cases); Tauc gap 13% low and 23% (31 cases, and 1 with no value). Over amorphous materials of all sorts, they were 1% high and 2% for 50 bond lengths, and 1% high and 13% for 53 coordination numbers. No formation energy or thermal conductivity was compared.", "properties": {"density": {"bar": "met", "least_change_taken_as_resolved": "12%"}, "Young's modulus": {"bar": "missed, with an error in a change of 21% (23% among films), against a bar of 11% and 64% for predicting no change", "least_change_taken_as_resolved": "26%"}, "refractive index": {"bar": "missed, with an error in a change of 4.1% among films, against a bar of 3.5% and 19% for predicting no change", "least_change_taken_as_resolved": "7%"}, "dielectric constant κ": {"bar": "missed, with an error in a change of 37% (45% among films), against a bar of 15% and 90% for predicting no change", "least_change_taken_as_resolved": "57%"}, "Tauc gap": {"bar": "missed, with an error in a change of 23%, against a bar of 9% and 39% for predicting no change", "least_change_taken_as_resolved": "26%"}, "mean bond length": {"bar": "missed, with an error in a change of 2.7% among films, against a bar of 2% and 22% for predicting no change", "least_change_taken_as_resolved": "4%"}, "mean coordination number": {"bar": "missed, with an error in a change of 13% (15% among films), against a bar of 10% and 69% for predicting no change", "least_change_taken_as_resolved": "17%"}}}, "atoms_in_the_cell": {"Al": 11, "O": 67, "P": 5, "Si": 19}, "density_g_per_cm3": 2.313, "youngs_modulus_gpa": 72.255, "mean_coordination": 4.0, "mean_bond_length_angstrom": 1.648, "formation_energy_ev_per_atom": -2.909, "bulk_modulus_gpa": 48.412, "shear_modulus_gpa": 28.873, "failures": [], "structure_from_the_learned_potential": {"cubic_cell_side_angstrom": 11.4, "positions_angstrom": {"Al": [[7.516, 11.206, 5.825], [3.063, 1.939, 7.395], [0.516, 5.873, 3.019], [2.157, 8.858, 10.145], [5.585, 4.586, 0.62], [7.626, 0.527, 2.554], [9.953, 9.317, 4.036], [5.618, 1.395, 0.985], [5.862, 5.104, 4.32], [10.334, 10.492, 1.344], [10.279, 5.914, 7.629]], "O": [[1.696, 6.042, 1.677], [1.55, 1.995, 8.273], [5.212, 0.669, 10.904], [2.377, 1.124, 0.849], [10.151, 1.723, 7.106], [0.791, 0.663, 10.419], [10.311, 6.371, 2.56], [5.919, 11.324, 1.961], [10.855, 1.831, 4.104], [7.11, 2.075, 1.882], [0.154, 6.441, 6.678], [6.73, 0.729, 8.889], [10.852, 8.513, 5.245], [3.333, 1.069, 5.931], [6.931, 11.332, 4.126], [1.253, 6.801, 4.279], [10.079, 8.907, 2.198], [6.899, 5.325, 8.129], [1.473, 3.103, 10.836], [8.414, 2.688, 8.577], [0.236, 4.233, 3.467], [9.966, 10.489, 11.017], [4.209, 10.887, 4.011], [4.483, 5.061, 8.507], [9.689, 7.309, 0.186], [6.034, 4.295, 10.306], [5.14, 5.042, 5.906], [7.041, 3.863, 3.921], [9.08, 0.061, 1.984], [0.527, 9.149, 9.824], [10.714, 2.658, 9.397], [6.541, 6.691, 4.212], [4.823, 2.997, 1.177], [10.068, 4.162, 7.444], [2.663, 10.434, 10.868], [2.731, 7.724, 11.304], [4.239, 5.684, 0.586], [0.737, 10.662, 1.109], [8.653, 6.743, 7.301], [9.486, 8.67, 9.241], [1.823, 0.646, 3.813], [9.258, 3.332, 2.565], [8.271, 8.861, 4.272], [3.092, 6.389, 6.892], [3.097, 3.63, 6.886], [7.871, 7.487, 2.084], [5.894, 8.982, 3.199], [10.962, 10.687, 3.578], [9.215, 10.899, 5.995], [10.402, 6.159, 9.334], [6.463, 10.067, 6.572], [4.115, 1.132, 8.547], [5.159, 10.075, 8.919], [4.53, 4.668, 3.195], [4.059, 2.003, 3.493], [2.818, 8.158, 8.664], [1.859, 8.413, 6.312], [2.464, 3.481, 1.955], [6.4, 7.811, 7.984], [5.97, 3.117, 8.072], [0.095, 2.389, 1.591], [7.279, 1.44, 6.427], [4.299, 8.626, 6.787], [0.348, 0.117, 5.955], [7.872, 6.845, 9.743], [7.116, 4.629, 1.387], [10.549, 10.885, 8.354]], "P": [[1.641, 11.346, 0.125], [7.495, 6.785, 8.256], [2.986, 7.898, 7.189], [5.823, 4.432, 8.835], [9.882, 2.83, 8.105]], "Si": [[0.3, 0.462, 4.349], [7.112, 1.918, 7.908], [7.672, 3.583, 2.483], [10.79, 2.996, 2.974], [2.883, 6.451, 0.778], [0.867, 2.134, 9.665], [9.466, 7.445, 1.772], [9.495, 7.262, 10.028], [3.323, 0.821, 4.381], [10.508, 9.877, 9.655], [5.627, 10.534, 3.381], [0.611, 7.492, 5.559], [5.207, 0.299, 9.344], [3.917, 4.959, 6.885], [3.939, 3.334, 2.592], [7.177, 7.958, 3.497], [5.605, 9.253, 7.593], [1.561, 2.589, 0.991], [10.425, 0.083, 6.874]]}}, "structure_relaxed_by_dft": {"cubic_cell_side_angstrom": 11.388, "positions_angstrom": {"Al": [[7.502, 11.209, 5.811], [3.05, 1.928, 7.388], [0.518, 5.862, 3.014], [2.16, 8.854, 10.113], [5.58, 4.586, 0.608], [7.61, 0.525, 2.544], [9.943, 9.32, 4.035], [5.607, 1.398, 0.983], [5.858, 5.086, 4.333], [10.348, 10.479, 1.373], [10.276, 5.909, 7.621]], "O": [[1.694, 6.02, 1.679], [1.539, 1.971, 8.267], [5.211, 0.672, 10.891], [2.383, 1.11, 0.847], [10.141, 1.731, 7.089], [0.788, 0.651, 10.422], [10.297, 6.352, 2.563], [5.908, 11.311, 1.955], [10.827, 1.827, 4.111], [7.095, 2.075, 1.882], [0.161, 6.457, 6.676], [6.729, 0.724, 8.871], [10.859, 8.55, 5.251], [3.333, 1.068, 5.921], [6.92, 11.318, 4.114], [1.239, 6.81, 4.266], [10.072, 8.893, 2.211], [6.874, 5.326, 8.13], [1.466, 3.093, 10.83], [8.399, 2.702, 8.544], [0.246, 4.221, 3.463], [9.976, 10.477, 11.03], [4.194, 10.865, 4.0], [4.465, 5.06, 8.503], [9.674, 7.311, 0.191], [6.019, 4.295, 10.295], [5.142, 5.024, 5.919], [7.04, 3.852, 3.922], [9.07, 0.059, 1.984], [0.534, 9.161, 9.779], [10.688, 2.629, 9.387], [6.542, 6.669, 4.226], [4.822, 3.003, 1.173], [10.086, 4.162, 7.453], [2.669, 10.418, 10.851], [2.692, 7.714, 11.286], [4.232, 5.685, 0.588], [0.757, 10.634, 1.114], [8.647, 6.716, 7.29], [9.467, 8.677, 9.238], [1.817, 0.666, 3.8], [9.251, 3.326, 2.556], [8.271, 8.845, 4.279], [3.089, 6.388, 6.873], [3.075, 3.621, 6.893], [7.862, 7.48, 2.091], [5.896, 8.966, 3.21], [10.956, 10.683, 3.552], [9.2, 10.907, 5.976], [10.403, 6.166, 9.325], [6.454, 10.065, 6.55], [4.108, 1.115, 8.528], [5.165, 10.052, 8.912], [4.525, 4.661, 3.213], [4.07, 1.986, 3.474], [2.814, 8.146, 8.642], [1.873, 8.416, 6.293], [2.467, 3.466, 1.955], [6.414, 7.805, 7.962], [5.948, 3.115, 8.076], [0.1, 2.355, 1.605], [7.251, 1.454, 6.403], [4.304, 8.61, 6.774], [0.351, 0.113, 5.947], [7.867, 6.836, 9.726], [7.108, 4.63, 1.384], [10.519, 10.898, 8.352]], "P": [[1.648, 11.321, 0.125], [7.49, 6.768, 8.242], [2.992, 7.891, 7.172], [5.803, 4.43, 8.828], [9.871, 2.83, 8.093]], "Si": [[0.299, 0.468, 4.343], [7.093, 1.924, 7.892], [7.664, 3.581, 2.477], [10.778, 2.987, 2.975], [2.868, 6.444, 0.77], [0.857, 2.12, 9.661], [9.456, 7.434, 1.776], [9.486, 7.262, 10.021], [3.321, 0.821, 4.37], [10.495, 9.882, 9.648], [5.615, 10.517, 3.374], [0.614, 7.505, 5.554], [5.205, 0.29, 9.332], [3.9, 4.951, 6.88], [3.942, 3.331, 2.591], [7.173, 7.939, 3.511], [5.611, 9.239, 7.578], [1.563, 2.574, 0.994], [10.411, 0.092, 6.865]]}}, "run_times": ["melt and quench on the learned potential PET-MAD-S 1.6, 6 runs (100 to 102 atoms): 3,288 to 3,976 s each on 4 vCPUs (Intel Xeon).", "r²SCAN+rVV10 relaxation in VASP, 6 runs (100 to 102 atoms): 207 to 932 s each on 16 vCPUs (AMD EPYC, Intel Xeon).", "r²SCAN response to a field in VASP, 3 runs (100 to 102 atoms): 709 to 1,600 s each on 16 vCPUs (AMD EPYC, Intel Xeon).", "r²SCAN+rVV10 force constants in VASP, 3 runs (100 to 102 atoms): 444 to 884 s each on 16 vCPUs (AMD EPYC, Intel Xeon).", "r²SCAN+rVV10 elastic constants in VASP, 5 runs (100 to 102 atoms): 574 to 1,058 s each on 16 vCPUs (AMD EPYC, Intel Xeon).", "HSE06 levels in VASP, 3 runs (100 to 102 atoms): 116 to 138 s each on 16 vCPUs (AMD EPYC, Intel Xeon).", "r²SCAN optical spectrum in VASP, 3 runs (100 to 102 atoms): 362 to 630 s each on 16 vCPUs (AMD EPYC, Intel Xeon).", "r²SCAN response to a field in VASP (again, by damped steps, as the Born charges had missed their sum rule) (100 atoms): 1,537 s on 16 vCPUs (AMD EPYC)."]}